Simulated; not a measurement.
{"formula": "Sc6SbAs2S3", "space_group": "C2/m", "property": "relaxed structure and formation energy", "method": {"name": "r²SCAN", "program": "dft", "known_error": "On compounds other than oxides and halides in our tests, it missed measured formation enthalpies by 0.06 eV per atom and volumes by 1.6% on average. Its competing phases and elements may have used any of our builds. Put on one zero, their energies agreed within 0.13 meV per atom in nine of ten, but about one magnetic run in fifty ended in another state."}, "notes": ["A learned potential took the relaxation's first steps, and DFT finished it. No distortion of lower symmetry was looked for, except any that an order of spins or orbitals brings, so the crystal may be unstable against one.", "The values with spin–orbit coupling rest on a further run, with no atom moved. All the others leave it out.", "The hull is built from a list of measured and predicted phases of these elements, in the same method. Most of those were relaxed by a learned potential and then loosely by DFT, which in a few left the potential's cell as it was.", "In our tests the cohesive energies of 22 transition metals missed by 0.4 eV per atom on average, and a compound carries its elements' errors in proportion.", "The states at the Fermi level are averaged over about 0.1 eV.", "A label such as Sc1 counts that element's sites, in the structure's order.", "Our list of phases has no other structure of this formula, so none was compared."], "structure": {"cell": {"a": 16.702, "b": 3.821, "c": 7.686, "beta": 103.18}, "sites": [["Sc", "4i", 0.168, 0, 0.5833], ["Sc", "4i", 0.1739, 0, 0.0893], ["Sc", "4i", 0.5002, 0, 0.2725], ["Sb", "2a", 0, 0, 0], ["As", "4i", 0.3331, 0, 0.6661], ["S", "2c", 0, 0, 0.5], ["S", "4i", 0.3343, 0, 0.1677]], "relaxed_in": "r²SCAN", "before_relaxation": {"source": "a calculated one from the Alexandria database", "space_group": "C2/m", "cell": {"a": 16.761, "b": 3.824, "c": 7.701, "beta": 103.48}, "sites": [["Sc", "4i", 0.1678, 0, 0.5836], ["Sc", "4i", 0.175, 0, 0.0875], ["Sc", "4i", 0.4994, 0, 0.2726], ["Sb", "2a", 0, 0, 0], ["As", "4i", 0.3335, 0, 0.6675], ["S", "2c", 0, 0, 0.5], ["S", "4i", 0.3348, 0, 0.1685]]}}, "values": {"formation_energy_eV_per_atom": -1.752, "energy_above_hull_meV_per_atom": 44, "cohesive_energy_eV_per_atom": 5.19, "band_gap_eV": 0.0, "states_at_fermi_level_per_eV_per_atom": 0.38, "unenhanced_sommerfeld_coefficient_mJ_per_K2_per_mol_of_atoms": 0.9, "density_g_per_cm3": 4.43, "volume_Å3_per_atom": 19.9, "magnetic_order": "none", "formation_energy_with_spin_orbit_eV_per_atom": -1.752, "band_gap_with_spin_orbit_eV": 0.0, "states_at_fermi_level_with_spin_orbit_per_eV_per_atom": 0.38, "dimensions_of_bonding": 3, "is_polar": false, "nearest_neighbours_Å": {"Sc–S": 2.59, "Sc–As": 2.69, "Sc–Sb": 2.83}, "neighbours": {"Sc1": "3 As (1 at 2.69 and 2 at 2.70 Å) and 3 S (2 at 2.71 and 1 at 2.73 Å) [ScAs₃S₃ octahedron]", "Sc2": "3 S (1 at 2.61 and 2 at 2.73 Å), 2 As at 2.70 Å, 1 Sb at 2.83 Å and 8 Sc at 3.69 to 3.87 Å", "Sc3": "3 S (2 at 2.59 and 1 at 2.70 Å), 1 As at 2.71 Å, 2 Sb at 2.83 Å and 1 Sc at 3.50 Å [ScS₃As, with angles of 92, 95 and 173°]", "Sb": "6 Sc at 2.83 Å [octahedron, angles 85 to 95°]", "As": "6 Sc (1 at 2.69, 4 at 2.70 and 1 at 2.71 Å)", "S1": "6 Sc (4 at 2.59 and 2 at 2.73 Å)", "S2": "6 Sc at 2.61 to 2.73 Å"}, "shortest_distances_of_other_pairs_Å": {"Sb–Sb": 3.82}, "lowest_mixture_of_other_formulas": [{"formula": "Sc3As2S", "space_group": "Immm", "share_of_atoms": 0.5, "formation_energy_eV_per_atom": -1.797, "structure_is_from": "OQMD"}, {"formula": "Sc2SbS", "space_group": "Pnma", "share_of_atoms": 0.333, "formation_energy_eV_per_atom": -1.631, "structure_is_from": "OQMD"}, {"formula": "ScS", "space_group": "P6_3/mmc", "share_of_atoms": 0.167, "formation_energy_eV_per_atom": -2.123, "structure_is_by_analogy": true}], "energy_above_that_mixture_meV_per_atom": 44}, "notes_on_the_results": {"notes": ["Through its 3 As and 3 S, Sc1 shares edges with 12 Sc, and corners with 6 Sc (Sc–As/S–Sc 176 to 180°). Through its 2 As and 3 S, Sc2 shares edges with 8 Sc, and corners with 9 Sc (Sc–As/S–Sc 95 to 177°). Through its 1 As and 3 S, Sc3 shares edges with 5 Sc, and corners with 10 Sc (Sc–S/As–Sc 95 to 180°). That count leaves out Sb.", "The formation energy is relative to hcp Sc (ferromagnetic in r²SCAN, unlike the real metal; the moments lower that metal by about 40 meV per Sc atom), rhombohedral Sb, black As (not its usual form) and orthorhombic S₈.", "No lower state came from starting with parallel spins."]}, "run_times": {"relaxation_and_ground_state": ["The learned potential PET-MAD, first guess at the structure, which DFT may not use (12 atoms): 12 s on 4 vCPUs (AMD EPYC).", "r²SCAN single point, 2 runs (12 atoms): 15 s (162 k-points, light settings) and 19 s (36 k-points, spin-polarised) on 4 vCPUs (AMD EPYC).", "r²SCAN single point, 3 runs (12 atoms): from 10 s (162 k-points, spin-polarised, light settings) to 14 s (450 k-points) on 16 vCPUs (AMD EPYC), summing to 35 s.", "r²SCAN relaxation (12 atoms, 160 k-points, 4 steps): 14 s on 16 vCPUs (AMD EPYC).", "r²SCAN single point with band energies (12 atoms, 200 k-points, bands at 282 k-points): 18 s on 16 vCPUs (AMD EPYC).", "r²SCAN single point with density of states (12 atoms, 96 k-points, 768-point k-mesh for the density of states): 16 s on 16 vCPUs (AMD EPYC).", "r²SCAN+SOC single point with density of states (12 atoms, 96 k-points, 768-point k-mesh for the density of states): 64 s on 16 vCPUs (AMD EPYC).", "Together these used 42 vCPU-minutes."]}}